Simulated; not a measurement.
{"formula": "NbNi3Se4", "space_group": "P-43m", "property": "relaxed structure and formation energy", "method": {"name": "r²SCAN", "program": "dft", "known_error": "On magnetic metals in our tests, it missed measured formation enthalpies by 0.08 eV per atom and volumes by 2% on average. Its competing phases and elements may have used any of our builds. Put on one zero, their energies agreed within 0.13 meV per atom in nine of ten, but about one magnetic run in fifty ended in another state."}, "notes": ["A learned potential took the relaxation's first steps, and DFT finished it. No distortion of lower symmetry was looked for, except any that an order of spins or orbitals brings, so the crystal may be unstable against one.", "The hull is built from a list of measured and predicted phases of these elements, in the same method. Most of those were relaxed by a learned potential and then loosely by DFT, which in a few left the potential's cell as it was.", "In our tests the cohesive energies of 22 transition metals missed by 0.4 eV per atom on average, and a compound carries its elements' errors in proportion.", "The states at the Fermi level are averaged over about 0.1 eV.", "The formation energy is relative to ferromagnetic fcc Ni, bcc Nb and trigonal Se.", "Our list of phases has no other structure of this formula, so none was compared.", "Without a U, r²SCAN can turn an insulating sulfide or selenide with moments into a metal, as r²SCAN did GaV₄S₈ in our tests, though most such metals had no gap in HSE06 either.", "r²SCAN can give a metal moments that are too large, or that the real one lacks, and can choose the wrong order."], "structure": {"cell": {"a": 5.519}, "sites": [["Ni", "3c", 0, 0.5, 0.5], ["Nb", "1b", 0.5, 0.5, 0.5], ["Se", "4e", 0.2441, 0.2441, 0.2441]], "relaxed_in": "r²SCAN", "before_relaxation": {"source": "a calculated one from the Alexandria database", "space_group": "P-43m", "cell": {"a": 5.524}, "sites": [["Ni", "3c", 0, 0.5, 0.5], ["Nb", "1b", 0.5, 0.5, 0.5], ["Se", "4e", 0.2417, 0.2417, 0.2417]]}}, "values": {"formation_energy_eV_per_atom": -0.513, "energy_above_hull_meV_per_atom": 60, "cohesive_energy_eV_per_atom": 4.33, "band_gap_eV": 0.0, "states_at_fermi_level_per_eV_per_atom": 0.32, "unenhanced_sommerfeld_coefficient_mJ_per_K2_per_mol_of_atoms": 0.76, "density_g_per_cm3": 5.78, "volume_Å3_per_atom": 21.01, "magnetic_order": "ferromagnetic", "kind_of_order_is_decided_in_this_method": true, "net_moment_μB_per_formula_unit": 3.0, "dimensions_of_bonding": 3, "is_polar": false, "nearest_neighbours_Å": {"Ni–Se": 2.41, "Nb–Se": 2.45}, "neighbours": {"Ni": "4 Se at 2.41 Å and 2 Nb at 2.76 Å [NiSe₄ tetrahedron]", "Nb": "4 Se at 2.45 Å and 6 Ni at 2.76 Å [NbSe₄ tetrahedron]", "Se": "3 Ni at 2.41 Å and 1 Nb at 2.45 Å"}, "shortest_distances_of_other_pairs_Å": {"Ni–Ni": 3.9}, "lowest_mixture_of_other_formulas": [{"formula": "Nb2Ni3Se8", "space_group": "Pbam", "share_of_atoms": 0.812, "formation_energy_eV_per_atom": -0.705, "structure_is_by_analogy": true}, {"formula": "Ni", "share_of_atoms": 0.188}], "energy_above_that_mixture_meV_per_atom": 60}, "notes_on_the_results": {"notes": ["Through its 4 Se, Ni shares edges with 2 Nb, and corners with 8 Ni (Ni–Se–Ni 108°). Through its 4 Se, Nb shares edges with 6 Ni."]}, "run_times": {"relaxation_and_ground_state": ["The learned potential PET-OMat, first guess at the structure, which DFT may not use (8 atoms): 8 s on 4 vCPUs (AMD EPYC).", "r²SCAN single point, 8 runs: from 8 s (8 atoms, 5×5×5 k-mesh, light settings) to 62 s (16 atoms, 4×4×4 k-mesh, spin-polarised, light settings) on 4 vCPUs, summing to 3.5 min.", "r²SCAN single point (16 atoms, 294 k-points, spin-polarised): 49 s on 16 vCPUs (Intel Xeon).", "r²SCAN relaxation, 2 runs (spin-polarised, 5 steps): 13 s (8 atoms, 256 k-points) and 78 s (16 atoms, 294 k-points) on 16 vCPUs (AMD EPYC).", "r²SCAN single point (16 atoms, 64 k-points, spin-polarised, light settings): 4.3 min on 16 vCPUs (AMD EPYC).", "r²SCAN single point with band energies, 4 runs (8 atoms, 256 k-points, spin-polarised): from 14 s (bands at 7 k-points) to 25 s (bands at 49 k-points) on 4 vCPUs (AMD EPYC), summing to 79 s.", "r²SCAN single point with band energies (8 atoms, 256 k-points, bands at 180 k-points, spin-polarised): 22 s on 16 vCPUs (AMD EPYC).", "Together these used 2.2 vCPU-hours."]}}